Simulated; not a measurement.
{"formula": "Na3Tl3NiBr8", "space_group": "R-3m", "property": "electric field gradients and quadrupole couplings", "method": {"name": "r²SCAN+U+rVV10 (U = 2.4 eV on Ni)", "program": "our DFT code", "known_error": "In our tests on 74 crystals, none a known magnet or with a U, 83 quadrupole couplings lay typically 10% from the measured ones, but small ones can be far off, and in four salts with nearly degenerate d orbitals Fe's Mössbauer splittings were mostly 1.6 to 3 times too large."}, "notes": ["The gradients are for atoms at rest. Vzz is the tensor's principal value of largest size. A coupling is the size of eQVzz/h, for the isotope's tabulated quadrupole moment Q (Stone, IAEA, INDC(NDS)-0833, 2021). A site's number counts its element's sites in the structure's order.", "Spin–orbit coupling is left out, which can move the gradients at and beside Tl. In our tests it moved some heavy elements' by next to nothing, and Bi's in Bi₂Se₃ by over half.", "The gradient at Ni is less sure than the known error says. In our repeats of gradients over 0.3 × 10²¹ V/m² that passed our other checks, our DFT code's and VASP's sizes differed by over a quarter at 17 of 48 sites of Ni and 12 of 44 of Ir, against 4% of all others.", "We haven't compared a gradient at Tl with measurement, so the known error doesn't cover it.", "The gradients are those of the magnetic state, whose order, uneven filling of the orbitals or slight distortion can give a site a gradient or an asymmetry that the structure's symmetry forbids. Where it makes a site's atoms differ, the largest is given. An NQR line leaves out the hyperfine field of that order, which would split it.", "The remaining notes are on the crystal's structure and ground state.", "In our tests on five chlorides and bromides, the gap in r²SCAN with a U was up to 1.5 eV too narrow.", "r²SCAN+U+rVV10 can choose the wrong magnetic order, or give one to a crystal that really has none."], "structure": {"cell": {"a": 8.373, "c": 23.021}, "sites": [["Na", "9d", 0.5, 0, 0.5], ["Tl", "9e", 0.5, 0, 0], ["Ni", "3b", 0, 0, 0.5], ["Br", "6c", 0, 0, 0.2377], ["Br", "18h", 0.1486, 0.8514, 0.5643]], "relaxed_in": "r²SCAN+U+rVV10 (U = 2.4 eV on Ni)", "starting_structure": "a calculated one from the Alexandria database"}, "values": {"sites": {"Na": {"Vzz_1e21_V_per_m2": 0.37, "asymmetry": 0.37, "isotope": "23Na", "quadrupole_coupling_size_MHz": 0.925, "highest_NQR_line_MHz": 0.473}, "Tl": {"Vzz_1e21_V_per_m2": -8.99, "asymmetry": 0.6}, "Ni": {"Vzz_1e21_V_per_m2": -0.164, "asymmetry": 0.05, "isotope": "61Ni", "quadrupole_coupling_size_MHz": 0.642, "highest_NQR_line_MHz": 0.321}, "Br1": {"Vzz_1e21_V_per_m2": 3.77, "asymmetry": 0.0, "Vzz_axis": "along c", "isotope": "79Br", "quadrupole_coupling_size_MHz": 28.1, "highest_NQR_line_MHz": 14.1}, "Br2": {"Vzz_1e21_V_per_m2": 12.5, "asymmetry": 0.3, "Vzz_axis": "towards a neighbouring Ni", "isotope": "79Br", "quadrupole_coupling_size_MHz": 93.0, "highest_NQR_line_MHz": 47.2}}}, "ground_state": {"method": "r²SCAN+U+rVV10", "program": "our DFT code", "energy_above_hull_meV_per_atom": 53, "magnetic_order": "antiferromagnetic"}, "notes_on_the_results": {"notes": ["By Löwdin's projections, Br1's p orbital along the axis of Vzz holds 1.82 electrons, and the two across it 1.86 each on average; Br2's p orbital along the axis of Vzz holds 1.81 electrons, and the two across it 1.87 each on average. These counts move charge from anions to cations, so they compare only between sites with like neighbours, and to about 0.03 electron. In our tests an imbalance of under 0.2 electron followed the gradient poorly.", "The remaining notes are on the crystal's structure and ground state.", "The spins lie 8.4 Å or more apart and hardly couple, so they would be paramagnetic at all but the lowest temperatures."]}, "run_times": {"this_property": ["Our DFT code, r²SCAN+U+rVV10 single point with electric field gradients (30 atoms, 54 k-points, spin-polarised): 1.9 min on 16 vCPUs (Intel Xeon).", "Our DFT code, r²SCAN+U+rVV10 single point (30 atoms, 54 k-points, spin-polarised): 3.0 min on 16 vCPUs (Intel Xeon).", "Together these used 79 vCPU-minutes."]}}